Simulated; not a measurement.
{"series": "A molecule breaks one of a surface atom's bonds (the etchant: H₂O; the proton's relay: none; the surface: amorphous Si₃N₄ with 4.3 NH₂ and 4.3 NH per nm²; the site: 2; the atom's end groups: (NH₂); the atom's bonds to the solid: 3; the kind of bond: one to the solid)", "what_changes": "the bond", "about": "These values are gathered from the members' own records, and the series may have further members that aren't given here. A pair of members is compared in the methods that have both. The methods disagree on it if two put it in opposite orders, each by more than any stated margin, and it's otherwise too close to tell if one is within that margin. Signs are counted likewise. A percentage is null where the mean size is within the margin. Agreement between methods doesn't show that they're right.", "quantities": [{"quantity": "the adsorption energy, in eV", "methods_and_checks": ["Plane-wave PAW DFT on slabs in VASP 6.6.1, with no zero-point terms. A learned potential proposed the structures, r²SCAN+rVV10 converged them, and any other method is a single point on those. Where 17 saddles from the same search were set against experiments, mostly for small molecules on silicon and metals, r²SCAN+rVV10's energy from the gas was off by 0.38 eV on average (70% of their mean size), and too low in 16. Against seven measured activation energies of eliminations from silanes, halodisilanes and germanes in the gas, r²SCAN+rVV10 with zero-point terms was off by 0.18 eV on average (8%), and missed our mark on the changes between like reactions (0.28 eV off, or about 100% of their mean size). On those molecules ωB97M-V (7%) and CCSD(T) (5%) met our marks. The highest step of one atom's removal didn't predict the measured activation energies of eight whole etches of Si and SiO₂, and missed our mark. Three of those, all by halogens or their atoms, had a stage for which no path to a stable product was found, and the other five were off by 0.8 eV on average (about 80%). These checks, and any counts of repeated searches, are from calculations in our DFT code, another code. The quickest 26 of 28 steps that were searched afresh in both codes had the same sort of outcome, though in one a search found only a part of the path. Their r²SCAN+rVV10 barriers and other energies differed by a mean 0.018 eV (under 2%), and by at most 0.05 eV but for two reaction energies (0.13 and 0.28 eV), whose searches probably found different products. The other 2 weren't compared. RPBE has no dispersion term, so can put a state that dispersion binds, as it does a large adsorbed molecule, far too high. The methods' agreement is therefore also counted without it."], "members": [{"member": "to *N (a back bond)", "note": "Its own record lists a doubt.", "r²SCAN+rVV10": -0.72, "HSE06-D3(BJ)": -0.68, "rev-vdW-DF2": -0.66, "RPBE": -0.19}, {"member": "to *NH (a back bond)", "note": "Its own record lists a doubt.", "r²SCAN+rVV10": -0.73, "HSE06-D3(BJ)": -0.69, "rev-vdW-DF2": -0.67, "RPBE": -0.23}], "agreement": {"margin": 0.03, "all methods but RPBE": {"on_each_member's_sign": {"agree": 2, "disagree": 0}, "on_each_pair's_order": {"agree": 0, "disagree": 0, "too_close_to_tell": 1}}, "all methods": {"on_each_member's_sign": {"agree": 2, "disagree": 0}, "on_each_pair's_order": {"agree": 0, "disagree": 0, "too_close_to_tell": 1}}, "HSE06-D3(BJ) against r²SCAN+rVV10": {"on_each_member's_sign": {"agree": 2, "disagree": 0}, "on_each_pair's_order": {"agree": 0, "disagree": 0, "too_close_to_tell": 1}, "mean_difference": 0.04, "mean_absolute_difference_as_percent_of_the_mean_size": 5.5, "mean_absolute_difference_in_changes_between_members_as_percent_of_their_mean_size": null}, "rev-vdW-DF2 against r²SCAN+rVV10": {"on_each_member's_sign": {"agree": 2, "disagree": 0}, "on_each_pair's_order": {"agree": 0, "disagree": 0, "too_close_to_tell": 1}, "mean_difference": 0.06, "mean_absolute_difference_as_percent_of_the_mean_size": 8.3, "mean_absolute_difference_in_changes_between_members_as_percent_of_their_mean_size": null}, "RPBE against r²SCAN+rVV10": {"on_each_member's_sign": {"agree": 2, "disagree": 0}, "on_each_pair's_order": {"agree": 0, "disagree": 0, "too_close_to_tell": 1}, "mean_difference": 0.515, "mean_absolute_difference_as_percent_of_the_mean_size": 71.0, "mean_absolute_difference_in_changes_between_members_as_percent_of_their_mean_size": null}}}]}